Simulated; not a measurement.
{"formula": "HfSnBi", "space_group": "P4/nmm", "property": "Mössbauer parameters", "of": {"nucleus": "119Sn"}, "method": {"name": "r²SCAN+rVV10", "program": "dft", "known_error": "In our tests its isomer shifts missed 27 measured ones by 0.12 mm/s on average, and its splittings were typically a quarter off, and too large for tin(II)."}, "notes": ["The parameters are for atoms at rest. Velocities are for the γ ray of 23.87 keV. The splitting has the sign of eQVzz, for the excited level's tabulated quadrupole moment Q of −132 mb (Stone, IAEA, INDC(NDS)-0833, 2021).", "The isomer shift is against CaSnO₃ or SnO₂, from the density at the nucleus by a straight line that is fitted to the measured shifts of 27 sites. How well it ranks similar crystals hasn't been tested.", "Spin–orbit coupling is left out, which can move the gradients at and beside Hf, Sn and Bi. In our tests it moved some heavy elements' by next to nothing, and Bi's in Bi₂Se₃ by over half."], "structure": {"origin_choice": 2, "cell": {"a": 4.069, "c": 8.824}, "sites": [["Hf", "2c", 0.25, 0.25, 0.2596], ["Sn", "2a", 0.75, 0.25, 0], ["Bi", "2c", 0.25, 0.25, 0.6188]], "relaxed_in": "r²SCAN+rVV10", "starting_structure": "a calculated one from the Alexandria database"}, "values": {"sites": {"Sn": {"isomer_shift_mm_per_s": 1.85, "quadrupole_splitting_mm_per_s": 1.66, "Vzz_1e21_V_per_m2": -20.0, "asymmetry": 0, "Vzz_axis": "along c"}}}, "ground_state": {"method": "r²SCAN+rVV10", "program": "dft", "energy_above_hull_meV_per_atom": 24, "magnetic_order": "none"}, "notes_on_the_results": {"notes": ["By Löwdin's projections, Sn's valence shell holds 1.31 s and 2.80 p electrons, of which the p orbital along the axis of Vzz holds 1.14 electrons, and the two across it 0.83 each on average. These counts move charge from anions to cations, so they compare only between sites with like neighbours, and to about 0.03 electron. In our tests such counts followed large changes of a gradient, but not always those of about 10%. In a few test crystals an s electron was worth about +3.6 mm/s of shift, and a p electron −0.4.", "The remaining notes are on the crystal's structure and ground state.", "Spin–orbit coupling takes the ground state's density of states at the Fermi level from 0.42 to 0.30 per eV per atom."]}, "run_times": {"this_property": ["r²SCAN+rVV10 single point with electric field gradients (6 atoms, 2,700 k-points): 18 s on 16 vCPUs (AMD EPYC).", "r²SCAN+rVV10 single point with electric field gradients (6 atoms, 1,210 k-points): 28 s on 4 vCPUs (AMD EPYC).", "r²SCAN+rVV10 single point (6 atoms, 576 k-points): 18 s on 4 vCPUs (AMD EPYC).", "Together these used 7.9 vCPU-minutes."]}}